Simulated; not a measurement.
{"formula": "Sc2MnPtC", "space_group": "P4/mmm", "property": "magnetic moments under pressure", "method": {"name": "r²SCAN, from cells of slightly less and more volume with the shape and atoms relaxed, at 0 K", "program": "dft", "known_error": "In our tests of r²SCAN on three strongly magnetic metals, the net moment's fall with pressure was within 12% of the measured one in two of them, but three times too small in YFe₂, and in 29 crystals whose d ln m/d ln V was 1 or more, another meta-GGA found no magnetic order in half, and typically differed by a factor of two in the rest."}, "notes": ["The values leave out spin–orbit coupling.", "The remaining notes are on the crystal's structure and ground state.", "r²SCAN can give a metal moments that are too large, or that the real one lacks, and can choose the wrong order."], "structure": {"cell": {"a": 4.48, "c": 3.841}, "sites": [["Sc", "2e", 0, 0.5, 0.5], ["Mn", "1a", 0, 0, 0], ["Pt", "1c", 0.5, 0.5, 0], ["C", "1b", 0, 0, 0.5]], "relaxed_in": "r²SCAN", "starting_structure": "a calculated one from the Alexandria database"}, "values": {"log_moment_slope_with_log_volume": 0.8, "hydrostatic_bulk_modulus_GPa": 133}, "ground_state": {"method": "r²SCAN", "program": "dft", "energy_above_hull_meV_per_atom": 0, "magnetic_order": "antiferromagnetic"}, "notes_on_the_results": {"notes": ["With 2% less and more volume (steps of 0.02 in ln V), and the shape and atoms relaxed, in the same magnetic order, the pressure changes by +2.76 and −2.54 GPa, which is a bulk modulus of 133 GPa. Each 1% of volume changes a by 0.35% and c by 0.31%.", "The integral of the spin density's size, which is 0.82 μB per atom, changes by −1.64% when squeezed and by +1.56% when stretched, so d ln m/d ln V is 0.80."]}, "run_times": {"this_property": ["r²SCAN relaxation in a fixed cell, 6 runs (10 atoms, 588 k-points, spin-polarised, 1 step): 10 to 43 s each on 16 vCPUs, summing to 2.4 min."]}}